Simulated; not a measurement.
{"formula": "Sc4IrGe8", "space_group": "Pmm2", "property": "relaxed structure and formation energy", "method": {"name": "r²SCAN", "program": "dft", "known_error": "On alloys and other crystals with few anions or none in our tests, it missed measured formation enthalpies by 0.05 eV per atom and volumes by 1.5% on average. Its competing phases and elements may have used any of our builds. Put on one zero, their energies agreed within 0.13 meV per atom in nine of ten, but about one magnetic run in fifty ended in another state."}, "notes": ["The values with spin–orbit coupling rest on a further run, with no atom moved. All the others leave it out.", "The hull is built from a list of measured and predicted phases of these elements, in the same method. Most of those were relaxed by a learned potential and then loosely by DFT, which in a few left the potential's cell as it was.", "In our tests the cohesive energies of 22 transition metals missed by 0.4 eV per atom on average, and a compound carries its elements' errors in proportion.", "The states at the Fermi level are averaged over about 0.1 eV.", "A label such as Sc1 counts that element's sites, in the structure's order.", "The formation energy is relative to hcp Sc (ferromagnetic in r²SCAN, unlike the real metal; the moments lower that metal by about 40 meV per Sc atom), fcc Ir and diamond Ge.", "Our list of phases has no other structure of this formula, so none was compared."], "values": {"formation_energy_eV_per_atom": -0.543, "energy_above_hull_meV_per_atom": 109, "cohesive_energy_eV_per_atom": 4.72, "band_gap_eV": 0.0, "states_at_fermi_level_per_eV_per_atom": 0.36, "unenhanced_sommerfeld_coefficient_mJ_per_K2_per_mol_of_atoms": 0.86, "density_g_per_cm3": 6.64, "volume_Å3_per_atom": 18.32, "magnetic_order": "none", "formation_energy_with_spin_orbit_eV_per_atom": -0.541, "band_gap_with_spin_orbit_eV": 0.0, "states_at_fermi_level_with_spin_orbit_per_eV_per_atom": 0.36, "dimensions_of_bonding": 3, "is_polar": true, "nearest_neighbours_Å": {"Ir–Ge": 2.37, "Ge–Ge": 2.52, "Sc–Ge": 2.79}, "neighbours": {"Sc1": "10 Ge at 2.79 to 3.17 Å, 1 Ir at 3.52 Å and 2 Sc at 3.70 Å", "Sc2": "10 Ge at 2.82 to 2.97 Å", "Sc3": "10 Ge at 2.84 to 3.06 Å and 2 Sc at 3.70 Å", "Sc4": "10 Ge (4 at 2.96 and 6 at 3.34 to 3.42 Å) and 4 Ir at 3.05 Å", "Ir": "5 Ge (1 at 2.37, 2 at 2.44 and 2 at 2.45 Å) and 4 Sc at 3.05 Å", "Ge1 and Ge8": "4 Ge at 2.76 Å and 4 Sc at 2.92 to 2.95 Å", "Ge2": "1 Ir at 2.37 Å, 2 Ge at 2.52 Å and 6 Sc (4 at 2.96 and 2 at 2.97 Å)", "Ge3 and Ge7": "2 Ge at 2.55 Å (98° apart) and 6 Sc at 2.84 to 3.17 Å", "Ge4 and Ge6": "2 Ir at 2.44 to 2.45 Å (104 to 107° apart), 4 Ge at 2.76 Å and 4 Sc (2 at 2.79 to 2.85 and 2 at 3.37 to 3.42 Å)", "Ge5": "2 Ge at 2.52 Å (100° apart) and 6 Sc (4 at 2.82 and 2 at 3.34 Å)"}, "shortest_distances_of_other_pairs_Å": {"Ir–Ir": 3.86}, "lowest_mixture_of_other_formulas": [{"formula": "ScGe", "space_group": "Cmcm", "share_of_atoms": 0.462, "formation_energy_eV_per_atom": -0.895, "structure_is_from": "the Materials Project"}, {"formula": "Ge", "share_of_atoms": 0.308}, {"formula": "ScIrGe", "space_group": "Pnma", "share_of_atoms": 0.231, "formation_energy_eV_per_atom": -1.035, "structure_is_from": "the Materials Project"}], "energy_above_that_mixture_meV_per_atom": 109}, "structure": {"cell": {"a": 3.86, "b": 3.941, "c": 15.659}, "sites": [["Sc", "1a", 0, 0, 0], ["Sc", "1b", 0, 0.5, 0.482], ["Sc", "1c", 0.5, 0, 0.2016], ["Sc", "1d", 0.5, 0.5, 0.6924], ["Ir", "1a", 0, 0, 0.7755], ["Ge", "1a", 0, 0, 0.3424], ["Ge", "1a", 0, 0, 0.624], ["Ge", "1b", 0, 0.5, 0.1588], ["Ge", "1b", 0, 0.5, 0.8685], ["Ge", "1c", 0.5, 0, 0.5203], ["Ge", "1c", 0.5, 0, 0.8711], ["Ge", "1d", 0.5, 0.5, 0.0522], ["Ge", "1d", 0.5, 0.5, 0.3393]], "relaxed_in": "r²SCAN", "before_relaxation": {"source": "a guess, made by putting other elements into a known structure and scaling its cell", "space_group": "Pmm2", "cell": {"a": 3.935, "b": 3.992, "c": 15.274}, "sites": [["Sc", "1a", 0, 0, 0], ["Sc", "1b", 0, 0.5, 0.4904], ["Sc", "1c", 0.5, 0, 0.1997], ["Sc", "1d", 0.5, 0.5, 0.7004], ["Ir", "1a", 0, 0, 0.786], ["Ge", "1a", 0, 0, 0.3458], ["Ge", "1a", 0, 0, 0.6371], ["Ge", "1b", 0, 0.5, 0.1603], ["Ge", "1b", 0, 0.5, 0.8628], ["Ge", "1c", 0.5, 0, 0.5261], ["Ge", "1c", 0.5, 0, 0.8642], ["Ge", "1d", 0.5, 0.5, 0.0441], ["Ge", "1d", 0.5, 0.5, 0.3436]]}}, "notes_on_the_results": {"notes": ["DFT reaches this structure both by itself and after a learned potential has taken the relaxation's first steps. No distortion of lower symmetry was looked for, except any that an order of spins or orbitals brings, so the crystal may be unstable against one.", "No lower state came from starting with parallel or opposed spins."]}, "run_times": {"relaxation_and_ground_state": ["The learned potential PET-MAD, first guess at the structure, which DFT may not use (13 atoms): 11 s on 4 vCPUs (Intel Xeon).", "r²SCAN single point, 5 runs (13 atoms): from 22 s (160 k-points, light settings) to 40 s (40 k-points, spin-polarised) on 4 vCPUs (Intel Xeon), summing to 2.7 min.", "r²SCAN single point, 9 runs: from 13 s (13 atoms, 160 k-points, spin-polarised, light settings) to 46 s (26 atoms, 80 k-points, spin-polarised, light settings) on 16 vCPUs, summing to 3.5 min.", "r²SCAN relaxation (13 atoms, 160 k-points, 6 steps): 22 s on 16 vCPUs (AMD EPYC).", "r²SCAN relaxation (13 atoms, 64 k-points, 6 steps): 37 s on 4 vCPUs (Intel Xeon).", "r²SCAN single point with band energies (13 atoms, 196 k-points, bands at 190 k-points): 20 s on 16 vCPUs (AMD EPYC).", "r²SCAN single point with density of states (13 atoms, 96 k-points, 768-point k-mesh for the density of states): 18 s on 16 vCPUs (AMD EPYC).", "r²SCAN+SOC single point with density of states (13 atoms, 96 k-points, 768-point k-mesh for the density of states): 51 s on 16 vCPUs (AMD EPYC).", "Together these used 1.7 vCPU-hours."]}}